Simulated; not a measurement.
{"formula": "C12H9ClN2O4S", "space_group": "Cc", "property": "orbital make-up of the electronic states", "method": {"name": "r²SCAN+rVV10, with Löwdin's projections of the states", "program": "our DFT code", "known_error": "In our tests on 61 crystals, our DFT code and VASP agreed within 0.05 eV on a centre and 1 point on a share nine times in ten, but another choice of orbitals often changes a share by 10 to 60% of itself, and typically moves a centre by 0.1 eV, or by 0.3 for an early metal's d and 0.7 for a metal's p."}, "notes": ["Our DFT code projects the states on free atoms' orbitals, made orthogonal by Löwdin's method, and our own script averages over energy, so counts and shares are approximate.", "A shell's centre is the mean energy of the middle 80% of its filled states, over all its element's atoms, and its marks are the means around their 10% and 90% points. Its count includes its share of the bonds, so a formally empty shell has one too.", "What a shell has below the lowest energy that is counted, as in the 2s bands of N, O and F, is left out, so its count can be short.", "Energies are from the valence-band top, and states are counted down to −12 eV. A shell may have gaps between its marks, so its centre is a mean and needn't be a level. Weight in a distant band can pull a mark far out, and the centre too.", "The shares of the highest filled and the lowest empty state are means over any states that are degenerate with them. Those within 0.3 eV can differ, since a flatter band nearby can outweigh that state.", "The rest of the states lies in shells that aren't named, such as most elements' outer s, or in no orbital, as between the atoms.", "The remaining notes are on the crystal's structure and ground state.", "In a crystal of molecules, the gap in r²SCAN+rVV10 was typically 35 to 45% narrower than by G₀W₀ in our tests."], "structure": {"cell": {"a": 4.984, "b": 12.88, "c": 19.222, "beta": 96.99}, "sites": [["C", "4a", 0, 0.0237, 0], ["C", "4a", 0.0129, 0.0391, 0.7583], ["C", "4a", 0.0449, 0.116, 0.966], ["C", "4a", 0.0923, 0.0437, 0.2198], ["C", "4a", 0.1324, 0.1359, 0.7515], ["C", "4a", 0.15, 0.0637, 0.4872], ["C", "4a", 0.2366, 0.1198, 0.9192], ["C", "4a", 0.2898, 0.0277, 0.176], ["C", "4a", 0.326, 0.1516, 0.7062], ["C", "4a", 0.3492, 0.0599, 0.4425], ["C", "4a", 0.3902, 0.0323, 0.908], ["C", "4a", 0.4071, 0.0685, 0.6679], ["H", "4a", 0.0409, 0.4639, 0.372], ["H", "4a", 0.0056, 0.1194, 0.2251], ["H", "4a", 0.0575, 0.4214, 0.1324], ["H", "4a", 0.3489, 0.4802, 0.5358], ["H", "4a", 0.3617, 0.4722, 0.2935], ["H", "4a", 0.414, 0.2272, 0.7004], ["H", "4a", 0.4646, 0.2282, 0.8724], ["H", "4a", 0.4693, 0.1279, 0.4344], ["H", "4a", 0.4307, 0.3152, 0.4759], ["O", "4a", 0.078, 0.3939, 0.6065], ["O", "4a", 0.1444, 0.334, 0.7833], ["O", "4a", 0.2582, 0.1992, 0.1411], ["O", "4a", 0.2927, 0.2788, 0.3266], ["N", "4a", 0.2705, 0.2141, 0.8819], ["N", "4a", 0.3811, 0.1173, 0.1384], ["S", "4a", 0.0639, 0.2359, 0.8096], ["Cl", "4a", 0.0848, 0.1793, 0.5282]], "relaxed_in": "r²SCAN+rVV10", "starting_structure": "a measured one from the Crystallography Open Database"}, "values": {"filled_shells": {"C 2p": {"electrons_per_atom": 2.8, "centre_eV": -4.66, "lower_mark_eV": -9.5, "upper_mark_eV": -0.9}, "H 1s": {"electrons_per_atom": 0.7, "centre_eV": -5.91, "lower_mark_eV": -10.0, "upper_mark_eV": -3.2}, "O 2p": {"electrons_per_atom": 4.6, "centre_eV": -3.62, "lower_mark_eV": -7.9, "upper_mark_eV": -1.5}, "N 2p": {"electrons_per_atom": 2.9, "centre_eV": -6.1, "lower_mark_eV": -9.4, "upper_mark_eV": -1.3}, "S 3p": {"electrons_per_atom": 1.5, "centre_eV": -7.39, "lower_mark_eV": -9.8, "upper_mark_eV": -4.1}, "Cl 3p": {"electrons_per_atom": 5.0, "centre_eV": -2.69, "lower_mark_eV": -6.0, "upper_mark_eV": -0.8}}, "shares_within_0.3_eV_of_the_valence_band_top_percent": {"C 2p": 64, "Cl 3p": 22, "N 2p": 9, "O 2p": 2, "S 3p": 1, "the rest": 2}, "shares_within_0.3_eV_of_the_conduction_band_bottom_percent": {"O 2p": 40, "C 2p": 32, "N 2p": 24, "S 3p": 1, "the rest": 3}, "shares_of_the_highest_filled_state_percent": {"C 2p": 67, "Cl 3p": 22, "N 2p": 6, "O 2p": 1, "S 3p": 1, "H 1s": 1, "the rest": 2}, "shares_of_the_lowest_empty_state_percent": {"O 2p": 40, "C 2p": 31, "N 2p": 25, "S 3p": 1, "the rest": 3}}, "ground_state": {"method": "r²SCAN+rVV10", "program": "our DFT code", "energy_above_hull_meV_per_atom": 394, "magnetic_order": "none"}, "notes_on_the_results": {"notes": ["The remaining notes are on the crystal's structure and ground state.", "Its volume ends 7% smaller than in the measured structure from which it began. The calculation leaves out thermal and zero-point expansion."]}, "run_times": {"this_property": ["Our DFT code, r²SCAN+rVV10 single point with density of states (58 atoms, 108 k-points, 432-point k-mesh for the density of states): 7.5 min on 16 vCPUs (Intel Xeon)."]}}